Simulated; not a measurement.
{"formula": "YMnCuGe2", "space_group": "I-4m2", "property": "optical response and colour of a metal", "method": {"name": "r²SCAN", "program": "dft", "known_error": "In our tests on 21 metals, its reflectance near 633 nm missed the measured one by 4 percentage points in the median, but by 19 to 28 in copper, TiN and AuAl₂, and in an earlier test by 38 in VN."}, "notes": ["The spectrum is that of independent particles, without local fields or spin–orbit coupling. The free electrons' damping isn't calculated, but taken as 0.1 eV. The transitions between bands are smeared by 0.1 eV, and their lifetimes, which would smooth peaks and dips, are left out.", "A reflectance is a flat surface's at normal incidence, and the colour is that of its mirror reflection in daylight. They and ε are means over polarisations. The film is free-standing and has that mean ε, and the sunlight is AM1.5G. The sphere is far smaller than the wavelength, and a value for a range is a mean over photon energy.", "r²SCAN puts the filled d bands of Cu too high, so any transitions from them begin too low, in a true metal by some tenths of an eV. These are the figures of the magnetic order that is given, and can change much with that order. The plasma energy and colour can be far off if the moments are false.", "The lowest plasmon is taken as the first energy at which ε₁ rises through zero with an ε₂ under 2, or under 5 if that zero is sharp. The strongest peak of energy loss can lie far higher. Over 8 eV ε₁ often grazes zero, so the plasmon can be many eV wide, and another zero could have counted. Its energy hasn't been tested against measurement.", "The remaining notes are on the crystal's structure and ground state.", "r²SCAN can give a metal moments that are too large, or that the real one lacks, and can choose the wrong order."], "values": {"unscreened_plasma_energy_of_free_electrons_eV": 3.79, "least_unscreened_plasma_energy_over_polarisations_eV": 3.65, "polarisation_of_plasmon_and_onset": "none, as they are those of the mean ε", "lowest_plasmon_eV": 15.91, "interband_onset_eV": null, "reflectance_percent": {"450 nm": 43, "550 nm": 46, "633 nm": 48, "650 nm": 49}, "permittivity_at_633_nm": {"ε1": 3.1, "ε2": 17}, "interband_ε2": {"0.5 eV": 16, "0.75 eV": 26, "1 eV": 28, "1.25 eV": 25, "1.5 eV": 21, "2 eV": 17, "3 eV": 13, "5 eV": 9.6}, "colour_CIELAB": {"L*": 74, "a*": 1, "b*": 3, "C*": 3}, "sunlight_absorbed_by_an_opaque_piece_percent": 49, "daylight_through_a_10_nm_film_percent": 29, "width_of_hyperbolic_range_eV": 0.0, "absorption_of_a_small_sphere_in_water_um2_per_um3": {"400 to 700 nm": 15, "700 to 1350 nm": 5.8}, "mean_interband_ε2_from_800_to_2500_nm": 24}, "structure": {"cell": {"a": 4.053, "c": 10.621}, "sites": [["Y", "2a", 0, 0, 0], ["Mn", "2c", 0, 0.5, 0.25], ["Cu", "2d", 0, 0.5, 0.75], ["Ge", "4e", 0, 0, 0.3829]], "relaxed_in": "r²SCAN", "starting_structure": "a calculated one from the Alexandria database"}, "ground_state": {"method": "r²SCAN", "program": "dft", "energy_above_hull_meV_per_atom": 16, "magnetic_order": "ferromagnetic"}, "notes_on_the_results": {"notes": ["The free electrons' plasma energy is 3.79 eV (3.7 across c and 4.0 along c). The mean ε₁ first rises through zero at 0.62 eV, but with an ε₂ of 30 that is too damped to count as a plasmon. The lowest zero that is sharp, or has little loss, is the plasmon at 15.91 eV.", "Up to 8 eV, the mean ε₂ of the transitions between bands has a local peak of 28 at 1.0 eV. It is already over 1 at 0.3 eV, the lowest energy that is looked at, so no onset is given. A clear window, in which it stays under 1 just above the plasmon, is looked for only where the plasmon lies under 5 eV.", "At 633 nm, depending on the polarisation, it reflects 47% across c and 50% along c, a contrast of 3 points.", "The absorption of a small sphere of it in water has no strong, clear peak between 0.5 and 5 eV, but rises to 52 μm² per μm³ by 5 eV. The sphere's plasmon needs ε₁ near −3.5 and a small ε₂.", "From 3.54 eV to 4.62 eV, ε₁ is negative for one polarisation and positive for another, and that is the widest of several such stretches. But to count as hyperbolic it has to be larger in size than ε₂ in both, and no such range is 0.05 eV wide. Within that stretch it comes nearest at 4.16 eV, where ε is 1.2 + 13i across c and −1.1 + 11i along c."]}, "run_times": {"this_property": ["r²SCAN single point with independent-particle optics (5 atoms, 972 k-points, 486-point k-mesh for the optics, 76 bands, k·p interpolation between the k-points, spin-polarised): 75 s on 4 vCPUs (AMD EPYC)."]}}